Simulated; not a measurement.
{"material": "amorphous Zn₀.₇Sc₀.₃O₀.₇N₀.₃ on 4H-SiC", "family": "amorphous insulators on GaN and silicon carbide", "design": {"channel": "4H-SiC", "host": "Zn", "guest": "Sc", "share": 0.3, "nitrogen": 0.3}, "what": "one periodic stack of amorphous Zn₀.₇Sc₀.₃O₀.₇N₀.₃ and 4H-SiC(0001), with two interfaces", "formula": "Sc19Zn44C120H24N23O50Si120", "method": "Quenched from the melt with the learned potential PET-MAD, and partly relaxed in r²SCAN with the channel's inner planes held. The barriers use this stack's line-up, HSE06 edges for the channel, and dielectric-dependent PBE0 edges for the vibrating glass. The channel is two mirrored halves, whose backs are capped with hydrogen and face each other across a gap.", "check_against_measurements": {"summary": "Barriers for holes were compared with 18 photoemission values from three groups, mostly of simple oxides on GaN. A change of insulator within one group's values was 0.63 eV off, against 1.03 eV for predicting no change, but among the metal oxides alone it was hardly better than predicting no change. Barriers for electrons failed the same check (1.6 eV off, no better than no change), and oxynitrides, the interface's own dipole and the other properties are unchecked.", "properties": {"barrier for holes": {"bar": "missed, with an error in a change of 0.63 eV, where 0.5 was allowed and predicting no change gives 1.03", "least_change_taken_as_resolved": "0.65 eV"}}, "failed": {"barrier for electrons": "an error in a change of 1.63 eV, against a bar of 0.50 and 1.60 for predicting no change"}}, "known_limit": "Against 12 measured cases on GaN and SiC, ten of this method's conduction edges were within about 0.8 eV, as often high as low. MgO's was about 3 eV too low, and that of an oxide of Al and Ti 1.5 eV too high. So a change in the barrier for electrons between insulators was no better than predicting none.", "caveats": ["By our own rule, a cell is partly crystallised if its cations' strongest Bragg peak is over half a perfect crystal's. Glassy ones have 0.15 to 0.4 of it, and some lie between.", "The hybrid's gaps of these glasses can miss those of real films by about 2 eV either way. Silica's is 9.9 eV against a measured 8.9 (Afanas'ev and Stesmans, 2000), and MgO's barriers on GaN are 2.3 eV for holes and 0.1 for electrons, against a measured 1.2 and 2.8 (Supardan and colleagues, 2019)."], "quench_ps": 14.1, "partly_crystallised": false, "strongest_bragg_peak_of_the_cations": 0.227, "barriers_ev": {"electrons": -1.473, "holes": 1.184}, "r2scan_gap_at_one_k_point_ev": 0.878, "largest_force_left_ev_angstrom": 0.382, "structure_from_learned_potential": {"lattice_angstrom": [[9.228, 5.328, 0.0], [-9.228, 5.328, 0.0], [0.0, 0.0, 48.167]], "sites_fractional": [["Si", 0.9994, 0.4999, 0.5697], ["Si", 0.1682, 0.8347, 0.5691], ["Si", 0.9988, 0.0031, 0.5701], ["Si", 0.1664, 0.3362, 0.5715], ["Si", 0.336, 0.6707, 0.5684], ["Si", 0.3284, 0.1647, 0.5698], ["Si", 0.4982, 0.4992, 0.5685], ["Si", 0.6672, 0.8379, 0.568], ["Si", 0.5001, 0.005, 0.5684], ["Si", 0.6653, 0.3352, 0.5689], ["Si", 0.8386, 0.6699, 0.5685], ["Si", 0.8331, 0.1707, 0.5709], ["C", 0.1669, 0.6679, 0.556], ["C", 0.3324, 0.0009, 0.5558], ["C", 0.1649, 0.1693, 0.5566], ["C", 0.333, 0.5015, 0.5564], ["C", 0.5009, 0.8377, 0.5556], ["C", 0.4976, 0.3324, 0.5562], ["C", 0.6678, 0.6683, 0.5565], ["C", 0.8337, 0.0038, 0.5563], ["C", 0.6674, 0.1699, 0.5561], ["C", 0.8329, 0.5009, 0.556], ["C", 0.0027, 0.8374, 0.5563], ["C", 0.0003, 0.3341, 0.5567], ["Si", 0.1665, 0.6667, 0.5169], ["Si", 0.3329, 0.0001, 0.5167], ["Si", 0.1661, 0.1674, 0.5173], ["Si", 0.3325, 0.4995, 0.517], ["Si", 0.5, 0.8342, 0.5165], ["Si", 0.4993, 0.3328, 0.5169], ["Si", 0.6669, 0.6668, 0.5168], ["Si", 0.8339, 0.0013, 0.517], ["Si", 0.6672, 0.1674, 0.5169], ["Si", 0.8332, 0.4998, 0.5168], ["Si", 0.0008, 0.8344, 0.5169], ["Si", 0.0002, 0.3331, 0.5174], ["C", 0.1667, 0.5, 0.5037], ["C", 0.3333, 0.8333, 0.5037], ["C", 0.1667, 1.0, 0.5037], ["C", 0.3333, 0.3333, 0.5037], ["C", 0.5, 0.6667, 0.5037], ["C", 0.5, 0.1667, 0.5037], ["C", 0.6667, 0.5, 0.5037], ["C", 0.8333, 0.8333, 0.5037], ["C", 0.6667, 1.0, 0.5037], ["C", 0.8333, 0.3333, 0.5037], ["C", 0.0, 0.6667, 0.5037], ["C", 0.0, 0.1667, 0.5037], ["Si", 0.1667, 0.5, 0.4644], ["Si", 0.3333, 0.8333, 0.4644], ["Si", 0.1667, 1.0, 0.4644], ["Si", 0.3333, 0.3333, 0.4644], ["Si", 0.5, 0.6667, 0.4644], ["Si", 0.5, 0.1667, 0.4644], ["Si", 0.6667, 0.5, 0.4644], ["Si", 0.8333, 0.8333, 0.4644], ["Si", 0.6667, 1.0, 0.4644], ["Si", 0.8333, 0.3333, 0.4644], ["Si", 0.0, 0.6667, 0.4644], ["Si", 0.0, 0.1667, 0.4644], ["C", 0.1667, 0.6667, 0.4513], ["C", 0.3333, 0.0, 0.4513], ["C", 0.1667, 0.1667, 0.4513], ["C", 0.3333, 0.5, 0.4513], ["C", 0.5, 0.8333, 0.4513], ["C", 0.5, 0.3333, 0.4513], ["C", 0.6667, 0.6667, 0.4513], ["C", 0.8333, 0.0, 0.4513], ["C", 0.6667, 0.1667, 0.4513], ["C", 0.8333, 0.5, 0.4513], ["C", 0.0, 0.8333, 0.4513], ["C", 0.0, 0.3333, 0.4513], ["Si", 0.1667, 0.6667, 0.4121], ["Si", 0.3333, 0.0, 0.4121], ["Si", 0.1667, 0.1667, 0.4121], ["Si", 0.3333, 0.5, 0.4121], ["Si", 0.5, 0.8333, 0.4121], ["Si", 0.5, 0.3333, 0.4121], ["Si", 0.6667, 0.6667, 0.4121], ["Si", 0.8333, 0.0, 0.4121], ["Si", 0.6667, 0.1667, 0.4121], ["Si", 0.8333, 0.5, 0.4121], ["Si", 0.0, 0.8333, 0.4121], ["Si", 0.0, 0.3333, 0.4121], ["C", 1.0, 0.5, 0.3992], ["C", 0.1667, 0.8333, 0.3992], ["C", 0.0, 0.0, 0.3992], ["C", 0.1667, 0.3333, 0.3992], ["C", 0.3333, 0.6667, 0.3992], ["C", 0.3333, 0.1667, 0.3992], ["C", 0.5, 0.5, 0.3992], ["C", 0.6667, 0.8333, 0.3992], ["C", 0.5, 1.0, 0.3992], ["C", 0.6667, 0.3333, 0.3992], ["C", 0.8333, 0.6667, 0.3992], ["C", 0.8333, 0.1667, 0.3992], ["Si", 1.0, 0.5, 0.3598], ["Si", 0.1667, 0.8333, 0.3598], ["Si", 0.0, 0.0, 0.3598], ["Si", 0.1667, 0.3333, 0.3598], ["Si", 0.3333, 0.6667, 0.3598], ["Si", 0.3333, 0.1667, 0.3598], ["Si", 0.5, 0.5, 0.3598], ["Si", 0.6667, 0.8333, 0.3598], ["Si", 0.5, 1.0, 0.3598], ["Si", 0.6667, 0.3333, 0.3598], ["Si", 0.8333, 0.6667, 0.3598], ["Si", 0.8333, 0.1667, 0.3598], ["C", 0.1667, 0.6667, 0.3468], ["C", 0.3333, 0.0, 0.3468], ["C", 0.1667, 0.1667, 0.3468], ["C", 0.3333, 0.5, 0.3468], ["C", 0.5, 0.8333, 0.3468], ["C", 0.5, 0.3333, 0.3468], ["C", 0.6667, 0.6667, 0.3468], ["C", 0.8333, 0.0, 0.3468], ["C", 0.6667, 0.1667, 0.3468], ["C", 0.8333, 0.5, 0.3468], ["C", 0.0, 0.8333, 0.3468], ["C", 0.0, 0.3333, 0.3468], ["H", 0.1667, 0.6667, 0.3245], ["H", 0.3333, 0.0, 0.3245], ["H", 0.1667, 0.1667, 0.3245], ["H", 0.3333, 0.5, 0.3245], ["H", 0.5, 0.8333, 0.3245], ["H", 0.5, 0.3333, 0.3245], ["H", 0.6667, 0.6667, 0.3245], ["H", 0.8333, 0.0, 0.3245], ["H", 0.6667, 0.1667, 0.3245], ["H", 0.8333, 0.5, 0.3245], ["H", 0.0, 0.8333, 0.3245], ["H", 0.0, 0.3333, 0.3245], ["Si", 0.9953, 0.4963, 0.9993], ["Si", 0.1634, 0.8332, 0.9984], ["Si", 0.0001, 0.003, 1.0], ["Si", 0.1676, 0.3368, 0.9983], ["Si", 0.3333, 0.6673, 0.9996], ["Si", 0.3298, 0.1672, 0.9985], ["Si", 0.5002, 0.5062, 0.9993], ["Si", 0.67, 0.832, 0.0011], ["Si", 0.4992, 0.9995, 0.0006], ["Si", 0.6637, 0.3293, 0.001], ["Si", 0.8302, 0.6655, 0.9993], ["Si", 0.8293, 0.1627, 0.9991], ["C", 0.1641, 0.6656, 0.0119], ["C", 0.3312, 0.9998, 0.0125], ["C", 0.1662, 0.1692, 0.0129], ["C", 0.3318, 0.5018, 0.0131], ["C", 0.5001, 0.8328, 0.0131], ["C", 0.4972, 0.3338, 0.0127], ["C", 0.6671, 0.6663, 0.0142], ["C", 0.8337, 0.0003, 0.0135], ["C", 0.6646, 0.1639, 0.0137], ["C", 0.8319, 0.4988, 0.013], ["C", 0.9987, 0.8339, 0.0126], ["C", 0.998, 0.3321, 0.0123], ["Si", 0.166, 0.6663, 0.0516], ["Si", 0.3327, 0.0002, 0.0518], ["Si", 0.1669, 0.1675, 0.0518], ["Si", 0.3329, 0.5001, 0.0519], ["Si", 0.4998, 0.8329, 0.0522], ["Si", 0.4991, 0.3334, 0.0518], ["Si", 0.6669, 0.6663, 0.0525], ["Si", 0.8338, 0.0003, 0.0523], ["Si", 0.6664, 0.1661, 0.0524], ["Si", 0.8333, 0.5, 0.0521], ["Si", 0.9999, 0.8335, 0.0518], ["Si", 0.9998, 0.3331, 0.0516], ["C", 0.1667, 0.5, 0.0652], ["C", 0.3333, 0.8333, 0.0652], ["C", 0.1667, 1.0, 0.0652], ["C", 0.3333, 0.3333, 0.0652], ["C", 0.5, 0.6667, 0.0652], ["C", 0.5, 0.1667, 0.0652], ["C", 0.6667, 0.5, 0.0652], ["C", 0.8333, 0.8333, 0.0652], ["C", 0.6667, 1.0, 0.0652], ["C", 0.8333, 0.3333, 0.0652], ["C", 0.0, 0.6667, 0.0652], ["C", 0.0, 0.1667, 0.0652], ["Si", 0.1667, 0.5, 0.1045], ["Si", 0.3333, 0.8333, 0.1045], ["Si", 0.1667, 1.0, 0.1045], ["Si", 0.3333, 0.3333, 0.1045], ["Si", 0.5, 0.6667, 0.1045], ["Si", 0.5, 0.1667, 0.1045], ["Si", 0.6667, 0.5, 0.1045], ["Si", 0.8333, 0.8333, 0.1045], ["Si", 0.6667, 1.0, 0.1045], ["Si", 0.8333, 0.3333, 0.1045], ["Si", 0.0, 0.6667, 0.1045], ["Si", 0.0, 0.1667, 0.1045], ["C", 0.1667, 0.6667, 0.1176], ["C", 0.3333, 0.0, 0.1176], ["C", 0.1667, 0.1667, 0.1176], ["C", 0.3333, 0.5, 0.1176], ["C", 0.5, 0.8333, 0.1176], ["C", 0.5, 0.3333, 0.1176], ["C", 0.6667, 0.6667, 0.1176], ["C", 0.8333, 0.0, 0.1176], ["C", 0.6667, 0.1667, 0.1176], ["C", 0.8333, 0.5, 0.1176], ["C", 0.0, 0.8333, 0.1176], ["C", 0.0, 0.3333, 0.1176], ["Si", 0.1667, 0.6667, 0.1568], ["Si", 0.3333, 0.0, 0.1568], ["Si", 0.1667, 0.1667, 0.1568], ["Si", 0.3333, 0.5, 0.1568], ["Si", 0.5, 0.8333, 0.1568], ["Si", 0.5, 0.3333, 0.1568], ["Si", 0.6667, 0.6667, 0.1568], ["Si", 0.8333, 0.0, 0.1568], ["Si", 0.6667, 0.1667, 0.1568], ["Si", 0.8333, 0.5, 0.1568], ["Si", 0.0, 0.8333, 0.1568], ["Si", 0.0, 0.3333, 0.1568], ["C", 1.0, 0.5, 0.1698], ["C", 0.1667, 0.8333, 0.1698], ["C", 0.0, 0.0, 0.1698], ["C", 0.1667, 0.3333, 0.1698], ["C", 0.3333, 0.6667, 0.1698], ["C", 0.3333, 0.1667, 0.1698], ["C", 0.5, 0.5, 0.1698], ["C", 0.6667, 0.8333, 0.1698], ["C", 0.5, 1.0, 0.1698], ["C", 0.6667, 0.3333, 0.1698], ["C", 0.8333, 0.6667, 0.1698], ["C", 0.8333, 0.1667, 0.1698], ["Si", 1.0, 0.5, 0.2091], ["Si", 0.1667, 0.8333, 0.2091], ["Si", 0.0, 0.0, 0.2091], ["Si", 0.1667, 0.3333, 0.2091], ["Si", 0.3333, 0.6667, 0.2091], ["Si", 0.3333, 0.1667, 0.2091], ["Si", 0.5, 0.5, 0.2091], ["Si", 0.6667, 0.8333, 0.2091], ["Si", 0.5, 1.0, 0.2091], ["Si", 0.6667, 0.3333, 0.2091], ["Si", 0.8333, 0.6667, 0.2091], ["Si", 0.8333, 0.1667, 0.2091], ["C", 0.1667, 0.6667, 0.2222], ["C", 0.3333, 0.0, 0.2222], ["C", 0.1667, 0.1667, 0.2222], ["C", 0.3333, 0.5, 0.2222], ["C", 0.5, 0.8333, 0.2222], ["C", 0.5, 0.3333, 0.2222], ["C", 0.6667, 0.6667, 0.2222], ["C", 0.8333, 0.0, 0.2222], ["C", 0.6667, 0.1667, 0.2222], ["C", 0.8333, 0.5, 0.2222], ["C", 0.0, 0.8333, 0.2222], ["C", 0.0, 0.3333, 0.2222], ["H", 0.1667, 0.6667, 0.2444], ["H", 0.3333, 0.0, 0.2444], ["H", 0.1667, 0.1667, 0.2444], ["H", 0.3333, 0.5, 0.2444], ["H", 0.5, 0.8333, 0.2444], ["H", 0.5, 0.3333, 0.2444], ["H", 0.6667, 0.6667, 0.2444], ["H", 0.8333, 0.0, 0.2444], ["H", 0.6667, 0.1667, 0.2444], ["H", 0.8333, 0.5, 0.2444], ["H", 0.0, 0.8333, 0.2444], ["H", 0.0, 0.3333, 0.2444], ["N", 0.475, 0.8415, 0.8577], ["O", 0.1722, 0.8351, 0.6039], ["Zn", 0.8182, 0.0041, 0.919], ["O", 0.6744, 0.8286, 0.9675], ["Zn", 0.6704, 0.699, 0.7262], ["Sc", 0.1476, 0.1719, 0.9402], ["Sc", 0.9938, 0.6548, 0.8497], ["Zn", 0.3311, 0.3326, 0.6222], ["O", 0.654, 0.4803, 0.7085], ["N", 0.1708, 0.3438, 0.6079], ["N", 0.645, 0.6985, 0.7662], ["Zn", 0.0593, 0.448, 0.8347], ["Zn", 0.0085, 0.6608, 0.6248], ["O", 0.8645, 0.8482, 0.7106], ["O", 0.1759, 0.8009, 0.8128], ["Zn", 0.609, 0.854, 0.7756], ["Zn", 0.6664, 0.9464, 0.8401], ["Sc", 0.2027, 0.1393, 0.7721], ["O", 0.6141, 0.8355, 0.9153], ["N", 0.3799, 0.5103, 0.9009], ["Zn", 0.3174, 0.7929, 0.8353], ["N", 0.6425, 0.3043, 0.8129], ["O", 0.7108, 0.1338, 0.8648], ["N", 0.7094, 0.0112, 0.8009], ["O", 0.6332, 0.4561, 0.921], ["Zn", 0.7162, 0.3874, 0.6822], ["O", 0.6638, 0.8361, 0.6022], ["O", 0.0065, 0.01, 0.9659], ["N", 0.9822, 0.206, 0.9116], ["Zn", 0.9809, 0.309, 0.9458], ["Sc", 0.6772, 0.3064, 0.8553], ["O", 0.848, 0.6545, 0.8197], ["N", 0.0864, 0.2417, 0.7815], ["O", 0.3085, 0.5288, 0.759], ["O", 0.8222, 0.156, 0.9659], ["O", 0.4905, 0.6506, 0.7062], ["Zn", 0.2901, 0.1085, 0.677], ["O", 0.9948, 0.004, 0.6042], ["O", 0.5021, 0.4995, 0.6029], ["Zn", 0.9966, 0.1752, 0.6239], ["O", 0.4724, 0.1883, 0.8726], ["Zn", 0.5227, 0.3119, 0.7313], ["Sc", 0.3539, 0.8358, 0.6291], ["N", 0.5053, 0.5225, 0.9645], ["N", 0.9378, 0.3388, 0.7244], ["O", 0.0153, 0.7064, 0.7046], ["Zn", 0.6464, 0.1473, 0.7955], ["Zn", 0.4987, 0.3441, 0.9522], ["O", 0.4988, 0.0108, 0.6028], ["O", 0.4039, 0.3078, 0.7608], ["N", 0.2538, 0.1387, 0.8144], ["O", 0.862, 0.5416, 0.6554], ["O", 0.3719, 0.0095, 0.6523], ["Zn", 0.5289, 0.0418, 0.6794], ["O", 0.4683, 0.484, 0.816], ["Zn", 0.2077, 0.6981, 0.8967], ["Zn", 0.1884, 0.3429, 0.8896], ["Sc", 0.4588, 0.5044, 0.7755], ["O", 0.2069, 0.9831, 0.746], ["N", 0.8251, 0.6642, 0.9641], ["O", 0.9192, 0.6536, 0.7607], ["O", 0.6604, 0.3303, 0.6037], ["Zn", 0.9016, 0.0879, 0.7894], ["Zn", 0.8788, 0.2447, 0.6872], ["O", 0.1665, 0.636, 0.8584], ["Zn", 0.1563, 0.6606, 0.9442], ["O", 0.1892, 0.6776, 0.6501], ["Zn", 0.7596, 0.2476, 0.7394], ["Sc", 0.0068, 0.8268, 0.737], ["Sc", 0.4792, 0.375, 0.8922], ["O", 0.3368, 0.6754, 0.9649], ["Sc", 0.0926, 0.4179, 0.7633], ["O", 0.3428, 0.6816, 0.6024], ["N", 0.9936, 0.4968, 0.6048], ["N", 0.1625, 0.8326, 0.9625], ["Sc", 0.3972, 0.998, 0.7364], ["Zn", 0.5336, 0.4917, 0.6765], ["N", 0.0918, 0.9324, 0.6653], ["Zn", 0.8215, 0.734, 0.7837], ["Zn", 0.192, 0.807, 0.6801], ["N", 0.8278, 0.175, 0.6068], ["N", 0.7055, 0.2217, 0.6658], ["O", 0.3673, 0.8635, 0.7036], ["Zn", 0.0978, 0.6747, 0.7808], ["O", 0.9858, 0.4898, 0.9641], ["O", 0.4949, 0.9912, 0.9663], ["N", 0.0706, 0.8722, 0.8627], ["Zn", 0.5217, 0.8454, 0.9481], ["Sc", 0.3395, 0.9983, 0.9438], ["O", 0.893, 0.437, 0.8618], ["O", 0.661, 0.3204, 0.9673], ["Zn", 0.8015, 0.4885, 0.9477], ["Sc", 0.0979, 0.9323, 0.8203], ["Zn", 0.9027, 0.2488, 0.879], ["O", 0.9656, 0.1604, 0.6653], ["O", 0.73, 0.8078, 0.8549], ["Sc", 0.6541, 0.6154, 0.8366], ["Zn", 0.9755, 0.009, 0.681], ["Sc", 0.8806, 0.7174, 0.6758], ["Sc", 0.3578, 0.6965, 0.7317], ["O", 0.1556, 0.6365, 0.7442], ["O", 0.8749, 0.847, 0.917], ["Zn", 0.8953, 0.8517, 0.8775], ["N", 0.3222, 0.1569, 0.6052], ["Zn", 0.9772, 0.5356, 0.7226], ["N", 0.6792, 0.6781, 0.6605], ["N", 0.0132, 0.479, 0.7977], ["Zn", 0.1627, 0.2567, 0.8207], ["O", 0.4558, 0.8639, 0.7564], ["O", 0.0939, 0.3078, 0.8526], ["O", 0.3324, 0.9368, 0.9045], ["Zn", 0.3383, 0.5011, 0.9424], ["Sc", 0.4866, 0.1843, 0.6284], ["Zn", 0.4534, 0.2783, 0.8135], ["O", 0.8469, 0.6768, 0.6027], ["Sc", 0.8238, 0.3485, 0.628], ["Zn", 0.4991, 0.012, 0.8779], ["O", 0.4351, 0.1482, 0.7056], ["Zn", 0.991, 0.8316, 0.9473], ["Zn", 0.1486, 0.9917, 0.625], ["O", 0.5445, 0.8951, 0.6525], ["Zn", 0.5678, 0.7632, 0.6734], ["Zn", 0.4711, 0.7048, 0.8847], ["Zn", 0.1716, 0.5171, 0.621], ["N", 0.1687, 0.3433, 0.9627], ["Zn", 0.8249, 0.4569, 0.8002], ["Sc", 0.6737, 0.6711, 0.6194], ["O", 0.5848, 0.1717, 0.7543], ["O", 0.9892, 0.9359, 0.7841], ["Zn", 0.2449, 0.0349, 0.8804], ["O", 0.2624, 0.1988, 0.9036], ["O", 0.6398, 0.4802, 0.8642], ["N", 0.3258, 0.1658, 0.9625], ["Sc", 0.672, 0.6755, 0.9387], ["O", 0.4172, 0.308, 0.6573], ["Zn", 0.6769, 0.0043, 0.6231]]}, "structure_after_r2scan": {"lattice_angstrom": [[9.228, 5.328, 0.0], [-9.228, 5.328, 0.0], [0.0, 0.0, 48.167]], "sites_fractional": [["Si", 0.0002, 0.498, 0.5691], ["Si", 0.1691, 0.8326, 0.5688], ["Si", 0.9992, 0.0005, 0.5698], ["Si", 0.1676, 0.3345, 0.5711], ["Si", 0.3367, 0.6689, 0.5681], ["Si", 0.3295, 0.163, 0.5694], ["Si", 0.499, 0.4977, 0.5685], ["Si", 0.6676, 0.8353, 0.5681], ["Si", 0.5008, 0.0027, 0.5681], ["Si", 0.666, 0.3334, 0.5686], ["Si", 0.8391, 0.668, 0.5683], ["Si", 0.8335, 0.1682, 0.5704], ["C", 0.1677, 0.6663, 0.5558], ["C", 0.3332, 0.9992, 0.5557], ["C", 0.1655, 0.1673, 0.5565], ["C", 0.334, 0.5002, 0.5563], ["C", 0.5019, 0.836, 0.5555], ["C", 0.4985, 0.3313, 0.5561], ["C", 0.6683, 0.6666, 0.5565], ["C", 0.8339, 0.0014, 0.5563], ["C", 0.6677, 0.1682, 0.556], ["C", 0.8333, 0.4994, 0.5559], ["C", 0.0032, 0.8355, 0.5562], ["C", 0.0011, 0.3323, 0.5564], ["Si", 0.1666, 0.6665, 0.5167], ["Si", 0.3331, 0.9998, 0.5166], ["Si", 0.1661, 0.167, 0.5172], ["Si", 0.3327, 0.4993, 0.5169], ["Si", 0.5003, 0.834, 0.5165], ["Si", 0.4994, 0.3326, 0.5168], ["Si", 0.6669, 0.6665, 0.5168], ["Si", 0.8338, 0.0009, 0.517], ["Si", 0.6672, 0.167, 0.5168], ["Si", 0.8332, 0.4995, 0.5167], ["Si", 0.0009, 0.834, 0.5168], ["Si", 0.0003, 0.3326, 0.5172], ["C", 0.1667, 0.5, 0.5037], ["C", 0.3333, 0.8333, 0.5037], ["C", 0.1667, 1.0, 0.5037], ["C", 0.3333, 0.3333, 0.5037], ["C", 0.5, 0.6667, 0.5037], ["C", 0.5, 0.1667, 0.5037], ["C", 0.6667, 0.5, 0.5037], ["C", 0.8333, 0.8333, 0.5037], ["C", 0.6667, 1.0, 0.5037], ["C", 0.8333, 0.3333, 0.5037], ["C", 0.0, 0.6667, 0.5037], ["C", 0.0, 0.1667, 0.5037], ["Si", 0.1667, 0.5, 0.4644], ["Si", 0.3333, 0.8333, 0.4644], ["Si", 0.1667, 1.0, 0.4644], ["Si", 0.3333, 0.3333, 0.4644], ["Si", 0.5, 0.6667, 0.4644], ["Si", 0.5, 0.1667, 0.4644], ["Si", 0.6667, 0.5, 0.4644], ["Si", 0.8333, 0.8333, 0.4644], ["Si", 0.6667, 1.0, 0.4644], ["Si", 0.8333, 0.3333, 0.4644], ["Si", 0.0, 0.6667, 0.4644], ["Si", 0.0, 0.1667, 0.4644], ["C", 0.1667, 0.6667, 0.4513], ["C", 0.3333, 0.0, 0.4513], ["C", 0.1667, 0.1667, 0.4513], ["C", 0.3333, 0.5, 0.4513], ["C", 0.5, 0.8333, 0.4513], ["C", 0.5, 0.3333, 0.4513], ["C", 0.6667, 0.6667, 0.4513], ["C", 0.8333, 0.0, 0.4513], ["C", 0.6667, 0.1667, 0.4513], ["C", 0.8333, 0.5, 0.4513], ["C", 0.0, 0.8333, 0.4513], ["C", 0.0, 0.3333, 0.4513], ["Si", 0.1667, 0.6667, 0.4121], ["Si", 0.3333, 0.0, 0.4121], ["Si", 0.1667, 0.1667, 0.4121], ["Si", 0.3333, 0.5, 0.4121], ["Si", 0.5, 0.8333, 0.4121], ["Si", 0.5, 0.3333, 0.4121], ["Si", 0.6667, 0.6667, 0.4121], ["Si", 0.8333, 0.0, 0.4121], ["Si", 0.6667, 0.1667, 0.4121], ["Si", 0.8333, 0.5, 0.4121], ["Si", 0.0, 0.8333, 0.4121], ["Si", 0.0, 0.3333, 0.4121], ["C", 1.0, 0.5, 0.3992], ["C", 0.1667, 0.8333, 0.3992], ["C", 0.0, 0.0, 0.3992], ["C", 0.1667, 0.3333, 0.3992], ["C", 0.3333, 0.6667, 0.3992], ["C", 0.3333, 0.1667, 0.3992], ["C", 0.5, 0.5, 0.3992], ["C", 0.6667, 0.8333, 0.3992], ["C", 0.5, 1.0, 0.3992], ["C", 0.6667, 0.3333, 0.3992], ["C", 0.8333, 0.6667, 0.3992], ["C", 0.8333, 0.1667, 0.3992], ["Si", 1.0, 0.5, 0.3598], ["Si", 0.1667, 0.8333, 0.3598], ["Si", 0.0, 0.0, 0.3598], ["Si", 0.1667, 0.3333, 0.3598], ["Si", 0.3333, 0.6667, 0.3598], ["Si", 0.3333, 0.1667, 0.3598], ["Si", 0.5, 0.5, 0.3598], ["Si", 0.6667, 0.8333, 0.3598], ["Si", 0.5, 1.0, 0.3598], ["Si", 0.6667, 0.3333, 0.3598], ["Si", 0.8333, 0.6667, 0.3598], ["Si", 0.8333, 0.1667, 0.3598], ["C", 0.1667, 0.6667, 0.3468], ["C", 0.3333, 0.0, 0.3468], ["C", 0.1667, 0.1667, 0.3468], ["C", 0.3333, 0.5, 0.3468], ["C", 0.5, 0.8333, 0.3468], ["C", 0.5, 0.3333, 0.3468], ["C", 0.6667, 0.6667, 0.3468], ["C", 0.8333, 0.0, 0.3468], ["C", 0.6667, 0.1667, 0.3468], ["C", 0.8333, 0.5, 0.3468], ["C", 0.0, 0.8333, 0.3468], ["C", 0.0, 0.3333, 0.3468], ["H", 0.1667, 0.6667, 0.3245], ["H", 0.3333, 0.0, 0.3245], ["H", 0.1667, 0.1667, 0.3245], ["H", 0.3333, 0.5, 0.3245], ["H", 0.5, 0.8333, 0.3245], ["H", 0.5, 0.3333, 0.3245], ["H", 0.6667, 0.6667, 0.3245], ["H", 0.8333, 0.0, 0.3245], ["H", 0.6667, 0.1667, 0.3245], ["H", 0.8333, 0.5, 0.3245], ["H", 0.0, 0.8333, 0.3245], ["H", 0.0, 0.3333, 0.3245], ["Si", 0.9935, 0.4929, 0.9997], ["Si", 0.164, 0.8358, 0.9991], ["Si", 0.9987, 0.0017, 0.0004], ["Si", 0.1666, 0.3348, 0.9986], ["Si", 0.3358, 0.666, 0.9998], ["Si", 0.3306, 0.1673, 0.9992], ["Si", 0.501, 0.5046, 0.9997], ["Si", 0.6703, 0.8316, 0.001], ["Si", 0.4997, 0.9989, 0.0008], ["Si", 0.6635, 0.3274, 0.0013], ["Si", 0.8305, 0.6643, 0.9997], ["Si", 0.8278, 0.161, 0.9993], ["C", 0.1646, 0.6651, 0.0111], ["C", 0.3321, 0.9997, 0.0126], ["C", 0.1656, 0.1678, 0.0129], ["C", 0.3321, 0.5003, 0.0129], ["C", 0.5006, 0.8322, 0.0128], ["C", 0.4982, 0.3335, 0.0128], ["C", 0.6674, 0.666, 0.0141], ["C", 0.833, 0.9994, 0.0135], ["C", 0.6643, 0.1628, 0.0138], ["C", 0.8316, 0.4974, 0.0129], ["C", 0.9984, 0.8333, 0.0127], ["C", 0.9973, 0.3304, 0.0123], ["Si", 0.1661, 0.6661, 0.0517], ["Si", 0.3329, 0.0002, 0.0521], ["Si", 0.1666, 0.1672, 0.052], ["Si", 0.333, 0.4999, 0.0521], ["Si", 0.5002, 0.8329, 0.0523], ["Si", 0.4992, 0.3333, 0.052], ["Si", 0.667, 0.6664, 0.0525], ["Si", 0.8335, 1.0, 0.0523], ["Si", 0.6662, 0.1657, 0.0525], ["Si", 0.8331, 0.4996, 0.0522], ["Si", 0.9997, 0.8335, 0.052], ["Si", 0.9994, 0.3326, 0.0518], ["C", 0.1667, 0.5, 0.0652], ["C", 0.3333, 0.8333, 0.0652], ["C", 0.1667, 1.0, 0.0652], ["C", 0.3333, 0.3333, 0.0652], ["C", 0.5, 0.6667, 0.0652], ["C", 0.5, 0.1667, 0.0652], ["C", 0.6667, 0.5, 0.0652], ["C", 0.8333, 0.8333, 0.0652], ["C", 0.6667, 1.0, 0.0652], ["C", 0.8333, 0.3333, 0.0652], ["C", 0.0, 0.6667, 0.0652], ["C", 0.0, 0.1667, 0.0652], ["Si", 0.1667, 0.5, 0.1045], ["Si", 0.3333, 0.8333, 0.1045], ["Si", 0.1667, 1.0, 0.1045], ["Si", 0.3333, 0.3333, 0.1045], ["Si", 0.5, 0.6667, 0.1045], ["Si", 0.5, 0.1667, 0.1045], ["Si", 0.6667, 0.5, 0.1045], ["Si", 0.8333, 0.8333, 0.1045], ["Si", 0.6667, 1.0, 0.1045], ["Si", 0.8333, 0.3333, 0.1045], ["Si", 0.0, 0.6667, 0.1045], ["Si", 0.0, 0.1667, 0.1045], ["C", 0.1667, 0.6667, 0.1176], ["C", 0.3333, 0.0, 0.1176], ["C", 0.1667, 0.1667, 0.1176], ["C", 0.3333, 0.5, 0.1176], ["C", 0.5, 0.8333, 0.1176], ["C", 0.5, 0.3333, 0.1176], ["C", 0.6667, 0.6667, 0.1176], ["C", 0.8333, 0.0, 0.1176], ["C", 0.6667, 0.1667, 0.1176], ["C", 0.8333, 0.5, 0.1176], ["C", 0.0, 0.8333, 0.1176], ["C", 0.0, 0.3333, 0.1176], ["Si", 0.1667, 0.6667, 0.1568], ["Si", 0.3333, 0.0, 0.1568], ["Si", 0.1667, 0.1667, 0.1568], ["Si", 0.3333, 0.5, 0.1568], ["Si", 0.5, 0.8333, 0.1568], ["Si", 0.5, 0.3333, 0.1568], ["Si", 0.6667, 0.6667, 0.1568], ["Si", 0.8333, 0.0, 0.1568], ["Si", 0.6667, 0.1667, 0.1568], ["Si", 0.8333, 0.5, 0.1568], ["Si", 0.0, 0.8333, 0.1568], ["Si", 0.0, 0.3333, 0.1568], ["C", 1.0, 0.5, 0.1698], ["C", 0.1667, 0.8333, 0.1698], ["C", 0.0, 0.0, 0.1698], ["C", 0.1667, 0.3333, 0.1698], ["C", 0.3333, 0.6667, 0.1698], ["C", 0.3333, 0.1667, 0.1698], ["C", 0.5, 0.5, 0.1698], ["C", 0.6667, 0.8333, 0.1698], ["C", 0.5, 1.0, 0.1698], ["C", 0.6667, 0.3333, 0.1698], ["C", 0.8333, 0.6667, 0.1698], ["C", 0.8333, 0.1667, 0.1698], ["Si", 1.0, 0.5, 0.2091], ["Si", 0.1667, 0.8333, 0.2091], ["Si", 0.0, 0.0, 0.2091], ["Si", 0.1667, 0.3333, 0.2091], ["Si", 0.3333, 0.6667, 0.2091], ["Si", 0.3333, 0.1667, 0.2091], ["Si", 0.5, 0.5, 0.2091], ["Si", 0.6667, 0.8333, 0.2091], ["Si", 0.5, 1.0, 0.2091], ["Si", 0.6667, 0.3333, 0.2091], ["Si", 0.8333, 0.6667, 0.2091], ["Si", 0.8333, 0.1667, 0.2091], ["C", 0.1667, 0.6667, 0.2222], ["C", 0.3333, 0.0, 0.2222], ["C", 0.1667, 0.1667, 0.2222], ["C", 0.3333, 0.5, 0.2222], ["C", 0.5, 0.8333, 0.2222], ["C", 0.5, 0.3333, 0.2222], ["C", 0.6667, 0.6667, 0.2222], ["C", 0.8333, 0.0, 0.2222], ["C", 0.6667, 0.1667, 0.2222], ["C", 0.8333, 0.5, 0.2222], ["C", 0.0, 0.8333, 0.2222], ["C", 0.0, 0.3333, 0.2222], ["H", 0.1667, 0.6667, 0.2444], ["H", 0.3333, 0.0, 0.2444], ["H", 0.1667, 0.1667, 0.2444], ["H", 0.3333, 0.5, 0.2444], ["H", 0.5, 0.8333, 0.2444], ["H", 0.5, 0.3333, 0.2444], ["H", 0.6667, 0.6667, 0.2444], ["H", 0.8333, 0.0, 0.2444], ["H", 0.6667, 0.1667, 0.2444], ["H", 0.8333, 0.5, 0.2444], ["H", 0.0, 0.8333, 0.2444], ["H", 0.0, 0.3333, 0.2444], ["N", 0.4696, 0.8068, 0.8571], ["O", 0.1746, 0.8319, 0.6037], ["Zn", 0.8202, 0.9926, 0.9174], ["O", 0.6741, 0.8261, 0.9671], ["Zn", 0.6712, 0.6674, 0.7245], ["Sc", 0.1492, 0.1647, 0.9414], ["Sc", 0.9892, 0.6127, 0.8476], ["Zn", 0.3319, 0.3277, 0.6223], ["O", 0.6467, 0.4594, 0.7098], ["N", 0.1727, 0.3403, 0.6076], ["N", 0.646, 0.6671, 0.7649], ["Zn", 0.0506, 0.4, 0.8328], ["Zn", 0.0094, 0.6575, 0.6238], ["O", 0.8687, 0.8318, 0.7112], ["O", 0.1677, 0.7584, 0.8132], ["Zn", 0.6137, 0.8242, 0.7743], ["Zn", 0.6683, 0.9163, 0.8405], ["Sc", 0.1989, 0.101, 0.7721], ["O", 0.6111, 0.8296, 0.9138], ["N", 0.3706, 0.4818, 0.9013], ["Zn", 0.3158, 0.753, 0.8333], ["N", 0.6356, 0.2669, 0.8122], ["O", 0.7071, 0.0999, 0.8645], ["N", 0.7065, 0.979, 0.8008], ["O", 0.6344, 0.4467, 0.9203], ["Zn", 0.7231, 0.3875, 0.6818], ["O", 0.6648, 0.8315, 0.6024], ["O", 0.0039, 0.0067, 0.966], ["N", 0.9827, 0.197, 0.9113], ["Zn", 0.9783, 0.2971, 0.9462], ["Sc", 0.6618, 0.2679, 0.8546], ["O", 0.842, 0.6153, 0.8194], ["N", 0.0866, 0.2087, 0.781], ["O", 0.3065, 0.4861, 0.7539], ["O", 0.8177, 0.1525, 0.9659], ["O", 0.4915, 0.6278, 0.7043], ["Zn", 0.2914, 0.0949, 0.6765], ["O", 0.9952, 0.9992, 0.604], ["O", 0.5037, 0.4966, 0.6029], ["Zn", 0.9978, 0.1718, 0.6229], ["O", 0.4679, 0.1475, 0.876], ["Zn", 0.523, 0.283, 0.7313], ["Sc", 0.3551, 0.8305, 0.6288], ["N", 0.5076, 0.5187, 0.9645], ["N", 0.942, 0.3198, 0.7241], ["O", 0.0146, 0.6868, 0.705], ["Zn", 0.6374, 0.11, 0.794], ["Zn", 0.5015, 0.3413, 0.9524], ["O", 0.4995, 0.007, 0.6028], ["O", 0.4078, 0.2712, 0.763], ["N", 0.2525, 0.1001, 0.8147], ["O", 0.8661, 0.5369, 0.6551], ["O", 0.3769, 0.0044, 0.652], ["Zn", 0.5369, 0.0413, 0.678], ["O", 0.4645, 0.4549, 0.8141], ["Zn", 0.2247, 0.736, 0.8866], ["Zn", 0.1791, 0.3184, 0.8897], ["Sc", 0.4578, 0.4745, 0.7734], ["O", 0.2075, 0.9565, 0.7446], ["N", 0.8268, 0.6621, 0.964], ["O", 0.9147, 0.6152, 0.7595], ["O", 0.6621, 0.3274, 0.6035], ["Zn", 0.8987, 0.0756, 0.7903], ["Zn", 0.8787, 0.233, 0.6862], ["O", 0.1593, 0.5938, 0.86], ["Zn", 0.1617, 0.6652, 0.9538], ["O", 0.1899, 0.6702, 0.6494], ["Zn", 0.7632, 0.2192, 0.7386], ["Sc", 0.003, 0.8036, 0.7379], ["Sc", 0.4748, 0.3513, 0.8933], ["O", 0.3404, 0.6727, 0.9642], ["Sc", 0.094, 0.3878, 0.7613], ["O", 0.3441, 0.6785, 0.6021], ["N", 0.9953, 0.4937, 0.6043], ["N", 0.1658, 0.841, 0.9622], ["Sc", 0.3966, 0.9671, 0.7354], ["Zn", 0.5271, 0.4816, 0.6775], ["N", 0.0931, 0.92, 0.6645], ["Zn", 0.8169, 0.6944, 0.7832], ["Zn", 0.1904, 0.7872, 0.6806], ["N", 0.828, 0.1717, 0.6064], ["N", 0.7117, 0.221, 0.6654], ["O", 0.3594, 0.8319, 0.7036], ["Zn", 0.0918, 0.6401, 0.7803], ["O", 0.9867, 0.4872, 0.9633], ["O", 0.4926, 0.9899, 0.9661], ["N", 0.0795, 0.8308, 0.8644], ["Zn", 0.5279, 0.8508, 0.9475], ["Sc", 0.3448, 0.005, 0.9436], ["O", 0.8822, 0.3986, 0.8599], ["O", 0.6602, 0.3165, 0.9675], ["Zn", 0.7987, 0.4848, 0.948], ["Sc", 0.095, 0.8957, 0.8203], ["Zn", 0.895, 0.2322, 0.8797], ["O", 0.9685, 0.1504, 0.6648], ["O", 0.7438, 0.7831, 0.8522], ["Sc", 0.6481, 0.583, 0.8357], ["Zn", 0.9845, 0.0024, 0.6802], ["Sc", 0.8887, 0.7123, 0.6758], ["Sc", 0.3569, 0.6682, 0.7297], ["O", 0.1564, 0.6061, 0.7448], ["O", 0.8764, 0.839, 0.9157], ["Zn", 0.902, 0.824, 0.8771], ["N", 0.3244, 0.154, 0.605], ["Zn", 0.971, 0.5163, 0.7248], ["N", 0.683, 0.666, 0.6611], ["N", 0.0099, 0.4445, 0.7971], ["Zn", 0.1655, 0.2221, 0.8203], ["O", 0.4589, 0.833, 0.7552], ["O", 0.0937, 0.2724, 0.8517], ["O", 0.3361, 0.8939, 0.908], ["Zn", 0.3388, 0.4886, 0.9429], ["Sc", 0.4883, 0.1793, 0.6276], ["Zn", 0.4504, 0.2495, 0.8093], ["O", 0.8468, 0.673, 0.6026], ["Sc", 0.8277, 0.346, 0.6272], ["Zn", 0.5083, 0.9786, 0.8799], ["O", 0.4356, 0.1222, 0.7053], ["Zn", 0.9888, 0.8304, 0.9474], ["Zn", 0.1504, 0.988, 0.6241], ["O", 0.5485, 0.8901, 0.653], ["Zn", 0.5764, 0.7574, 0.6726], ["Zn", 0.4616, 0.6732, 0.8853], ["Zn", 0.1727, 0.5124, 0.6208], ["N", 0.1667, 0.3391, 0.9627], ["Zn", 0.8188, 0.416, 0.7997], ["Sc", 0.6747, 0.666, 0.6195], ["O", 0.5871, 0.1407, 0.7533], ["O", 0.9976, 0.8931, 0.7829], ["Zn", 0.2473, 0.0167, 0.8793], ["O", 0.2582, 0.1665, 0.9044], ["O", 0.6206, 0.4379, 0.8626], ["N", 0.3266, 0.1658, 0.963], ["Sc", 0.6716, 0.6725, 0.9398], ["O", 0.414, 0.2985, 0.6581], ["Zn", 0.6784, 0.0002, 0.6227]]}, "definitions": "The barrier for holes is the channel's valence edge less the insulator's, and that for electrons is the insulator's conduction edge less the channel's. By our own rule, the glass's valence edge passes over one filled level for every 20 anions, which in oxides usually puts it 0.2 to 0.7 eV under the highest, and with nitrogen can put it further. Its conduction edge passes over up to as many empty levels that are spread over fewer than ten atoms.", "run_times": ["r²SCAN and HSE06 on the channel's crystal (8 atoms): 8 s on 16 vCPUs (Intel Xeon).", "melt, quench and vibrations of the glass with PET-MAD, 6 runs (134 atoms): 1,525 to 3,620 s each on 4 vCPUs (AMD EPYC, Intel Xeon).", "r²SCAN relaxation of the glass in the DFT code, 6 runs (134 atoms): 184 to 1,358 s each on 16 vCPUs (Intel Xeon).", "levels of the glass in the DFT code, once with HSE06 and twice with dielectric-dependent PBE0, 6 runs (134 atoms): 688 to 2,129 s each on 16 vCPUs (Intel Xeon).", "melt and quench of the insulator on the channel with PET-MAD, 10 runs (304 atoms): 713 to 1,803 s each on 16 vCPUs (AMD EPYC, Intel Xeon).", "r²SCAN relaxation of the stack in the DFT code, 10 runs (400 atoms): 413 to 1,052 s each on 16 vCPUs (AMD EPYC, Intel Xeon)."]}